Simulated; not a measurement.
{"formula": "CrTc2O8", "space_group": "C2/m", "property": "one free layer's structure and bands, and the energy to peel it off the crystal", "method": {"name": "r²SCAN+rVV10", "program": "dft", "known_error": "Layers with moments or a Hubbard U are all but untested against measurement, and in our tests of r²SCAN+rVV10 on others its exfoliation energies lay within the wide scatter of measurements for three crystals and 35% under the one measurement for a fourth, and of gapless layers only graphene has been compared, whose work function it put 0.3 eV too low."}, "notes": ["The layer's values leave out spin–orbit coupling.", "The free layer keeps the order of spins that it has within the crystal, and no other was tried.", "Without a Hubbard U, r²SCAN can turn an insulating oxide or halide with moments into a metal, so the real layer may have a gap.", "The shortest contact between the crystal's layers is O–O.", "The layer was relaxed with about 14 Å of vacuum between its images, keeping its symmetry, and wasn't tested for distortions or unstable vibrations. Its cell is converged to about 0.3% by its stress, with any steps made between relaxations in fixed cells.", "The space group and the ground state are the bulk crystal's, as are the sizes of the errors in the later notes, though their warnings about the method hold for the layer too.", "The remaining notes are on the crystal's structure and ground state.", "Without a U, r²SCAN+rVV10 can turn an insulating oxide or halide with moments into a metal.", "r²SCAN+rVV10 can give a metal moments that are too large, or that the real one lacks, and can choose the wrong order."], "caution": "The crystal's structure or ground state is in some doubt; see the notes after the results.", "structure": {"free_layer": {"layer_group_in_its_standard_setting": "c2/m11", "cell": {"a": 5.575, "b": 9.295, "gamma": 90.0}, "columns": ["element", "x", "y", "height_Å", "moment_within_its_sphere_μB"], "atoms": [["Cr", 0.0, 0.0, 0.0, 2.21], ["Cr", 0.5, 0.5, 0.0, -2.21], ["Tc", 0.0, 0.68, -1.665, 0.15], ["Tc", 0.5, 0.18, -1.665, -0.15], ["Tc", 0.0, 0.32, 1.665, 0.15], ["Tc", 0.5, 0.82, 1.665, -0.15], ["O", 0.0, 0.6231, -3.251, 0.0], ["O", 0.5, 0.1231, -3.251, 0.0], ["O", 0.0, 0.8686, -1.542, -0.04], ["O", 0.5, 0.3686, -1.542, 0.04], ["O", 0.2455, 0.1135, -0.84, -0.04], ["O", 0.2545, 0.6135, -0.84, 0.04], ["O", 0.7455, 0.6135, -0.84, 0.04], ["O", 0.7545, 0.1135, -0.84, -0.04], ["O", 0.2455, 0.8865, 0.84, -0.04], ["O", 0.2545, 0.3865, 0.84, 0.04], ["O", 0.7455, 0.3865, 0.84, 0.04], ["O", 0.7545, 0.8865, 0.84, -0.04], ["O", 0.0, 0.1314, 1.542, -0.04], ["O", 0.5, 0.6314, 1.542, 0.04], ["O", 0.0, 0.3769, 3.251, 0.0], ["O", 0.5, 0.8769, 3.251, 0.0]], "relaxed_in": "r²SCAN+rVV10"}, "bulk_crystal": {"cell": {"a": 9.36, "b": 5.662, "c": 5.556, "beta": 90.13}, "sites": [["Cr", "2a", 0, 0, 0], ["Tc", "4i", 0.3249, 0, 0.2942], ["O", "4i", 0.1389, 0, 0.2619], ["O", "4i", 0.3613, 0, 0.5928], ["O", "8j", 0.1083, 0.2441, 0.8411]], "relaxed_in": "r²SCAN+rVV10", "starting_structure": "a guess, made by putting other elements into another crystal's structure, and relaxing or resizing it with learned potentials"}}, "values": {"exfoliation_energy_meV_per_Å2": 25.1, "exfoliation_energy_meV_per_atom": 60, "layer_band_gap_eV": 0.0, "layer_states_at_fermi_level_per_eV_per_atom": 0.17, "layer_work_function_eV": 5.7, "layer_magnetic_order": "antiferromagnetic", "layer_thickness_between_outermost_nuclei_Å": 6.5, "layer_strain_when_freed_percent": {"least": -1.5, "greatest": -0.7}, "layer_spacing_in_the_crystal_Å": 5.56, "shortest_contact_between_layers_Å": 2.8}, "ground_state": {"method": "r²SCAN+rVV10", "program": "dft", "energy_above_hull_meV_per_atom": 40, "magnetic_order": "antiferromagnetic"}, "notes_on_the_results": {"notes": ["The cell given is the layer's magnetic one, with 2 times the area of its chemical cell.", "The remaining notes are on the crystal's structure and ground state.", "The crystal's relaxation began in space group P-3m1 with 11 atoms in the primitive cell, and didn't keep that symmetry.", "Against the structure on which the magnetic orders were first compared, the lowest one's relaxation strains the crystal by up to 3.3% and shifts atoms by up to 0.12 Å.", "The ground state's Fermi level lies about 0.7 eV above a gap of about 0.9 eV, with 2 electrons between them for every 22 atoms."]}, "run_times": {"this_property": ["r²SCAN+rVV10 single point, 9 runs (22 atoms, spin-polarised): from 23 s (60 k-points, cell with vacuum) to 77 s (720 k-points) on 16 vCPUs (AMD EPYC), summing to 8.7 min.", "r²SCAN+rVV10 relaxation in a fixed cell, 4 runs (22 atoms, 60 k-points, spin-polarised, cell with vacuum): from 31 s (4 steps) to 77 s (6 steps) on 16 vCPUs (AMD EPYC), summing to 3.1 min.", "r²SCAN+rVV10 single point with band energies (22 atoms, 60 k-points, bands at 64 k-points, spin-polarised, cell with vacuum): 57 s on 16 vCPUs (AMD EPYC).", "Together these used 3.4 vCPU-hours."]}}